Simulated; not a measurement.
{"formula": "Ba5O4", "space_group": "I4/m", "property": "Bader charges", "method": {"name": "r²SCAN+rVV10, with Bader's analysis of the density", "program": "our DFT code", "known_error": "In our tests on over 100 crystals, our DFT code's and VASP's mean charges of an element differed by 0.01 e in the median, and by about 0.3 e at most, in perchlorates, where our DFT code's match a calculation with all the electrons."}, "notes": ["Sites are numbered by element in the order of the structure's list, and are given only where an element's atoms differ by 0.05 e or more.", "A Bader charge is not an oxidation state: in a salt it's usually smaller, and in an alloy it also counts how the atoms share the space.", "Our own script averages the atoms' charges, and gives any maximum of the density on a bond between two like atoms of a non-metal or metalloid to those atoms.", "Electrons between the atoms, as in an electride, count as an atom's unless the density has a maximum there."], "values": {"mean_charges_e": {"Ba": 1.19, "O": -1.49}, "charges_of_unlike_sites_e": {"Ba1": 0.67, "Ba2": 1.32}, "mean_basin_volumes_Å3": {"Ba": 29.2, "O": 17.2}}, "structure": {"cell": {"a": 8.808, "c": 5.542}, "sites": [["Ba", "2a", 0, 0, 0], ["Ba", "8h", 0.1868, 0.3896, 0], ["O", "8h", 0.0999, 0.701, 0]], "relaxed_in": "r²SCAN+rVV10", "starting_structure": "a calculated one from the Alexandria database"}, "ground_state": {"method": "r²SCAN+rVV10", "program": "our DFT code", "energy_above_hull_meV_per_atom": 62, "magnetic_order": "none"}, "run_times": {"this_property": ["Our DFT code, r²SCAN+rVV10 single point with Bader charges (9 atoms, 384 k-points): 8 s on 16 vCPUs (AMD EPYC)."]}}